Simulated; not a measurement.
{"material": "TiSi on AlGaN₂(0001)", "family": "contacts to nitride semiconductors", "design": {"semiconductor": "AlGaN2", "face": "(0001)", "contact": "TiSi"}, "name": "TiSi on AlGaN₂(0001)", "semiconductor": "AlGaN2", "semiconductor_face": "(0001)", "contact": "TiSi", "contact_structure": "FeB type", "contact_space_group": "Pnma", "spin": "none, so any magnetic order is left out", "terminating_element": null, "segregated_element": null, "method": "Periodic cells of alternating semiconductor and contact, each with two interfaces and its own orientation of the contact, which takes the strain. The learned potential PET-MAD chose each cell's endings and arrangement. Our DFT code then relaxed all but the semiconductor's middle in r²SCAN (PAW, 480 eV). A barrier joins r²SCAN's Fermi level to the bulk's HSE06 band edges through the electrostatic potential in that middle, with spin–orbit coupling in the valence edge. It is the named face's, and the interface energy is the mean of that face's and the opposite one's. The interface energy is against the bulk semiconductor and the strained contact, whose strain energy is the learned potential's, at the chemical potentials given, which are in the middle of any range that is left free, and against the pure element for any added atoms. That with no reservoir has each cell at the potentials that favour it least, of those that the two crystals allow with the difference between the two mixed elements held as given. A relaxation has settled once its forces are under 0.12 eV/Å and the next step promises under 0.03 eV, or once they are under 0.35 eV/Å and two steps have gained under 0.03 eV.", "check_against_measurements": {"summary": "This method failed its comparison with measurements on such contacts. Against published electron barriers of 13 contacts on GaN and AlN, it was 1.16 eV off (root mean square), though studies of n-type and p-type layers differ by more than that among themselves. Within one study, the difference between two contacts was 1.00 eV off, which is worse than the 0.42 eV of predicting none. AlGaN₂, BN, most compounds and interface energies are unchecked. That comparison came before the search was made to favour stoichiometric faces, and a rerun of most of its cases was still worse than predicting none. The calculated gaps of GaN and AlN are 3.15 and 5.61 eV, against a measured 3.43 (Liu et al., MRS Proceedings) and 6.02 (Physical Review B 82, 075208, 2010). So these values are this method's, and aren't known to be a real contact's.", "properties": {}}, "notes": ["with one cell, the barrier is that of the arrangement found, and another search could give a different one", "across this face the ordered alloy is a stack of pure planes, and each face is tried with only three of its four endings, so which parent compound's layer the contact meets, and a surplus of up to a plane, needn't be a preference", "on this polar face the barrier is rough, as the potential's slope in the semiconductor's middle is followed in a straight line to the face", "every interface is clean and at 0 K; the search lets the outer 3 to 4 Å of each crystal mix, which for a reactive metal can take up most or all of the contact, as that may be only 11 Å thick", "the search is short and can miss the lowest arrangement, and the barriers have no image lowering or band bending", "the k-mesh is shifted to leave out the zone's centre, so states at a band's very edge aren't sampled; a negative barrier means that the Fermi level lies in the band, and its size is rough", "VASP supplied the band edges' small steps from the k-mesh to the true extrema, and the spin–orbit shift", "the two mixed elements' chemical potentials differ as the energies of formation of AlN and GaN do, or as nearly as the contact allows", "in choosing the cells, any more or less N than a stoichiometric face has was priced at whichever end of the semiconductor's range of chemical potentials favours it least", "AlGaN₂ is an ordered crystal, which stands for the alloy with equal parts", "the search could add or remove outer atoms, so the element that meets the contact needn't be the one that usually ends this face"], "caution": "Some of these results are doubtful; see the notes after them.", "electron_barrier_eV": 1.15, "hole_barrier_eV": 3.04, "hse06_band_gap_eV": 4.18, "interface_energy_J_per_m2": 1.51, "interface_energy_with_no_reservoir_J_per_m2": 2.25, "values_are": "means over the cells", "cells_without_a_result": 0, "barrier_standard_error_eV": 0.27, "barrier_standard_error_is": "from the 0.27 eV by which such a contact's cells usually scatter", "chemical_potentials_against_the_elements_eV": {"Al": -2.6, "Ga": -0.65, "N": -0.65, "Ti": -0.8, "Si": -0.8}, "cells": [{"contact_face": "(001)", "contact_strains_percent": [-0.0, -3.3], "area_angstrom2": 68.5, "formula": "Al32Ga38N76Si27Ti30", "electron_barrier_eV": 1.15, "hole_barrier_eV": 3.04, "interface_energy_J_per_m2": 1.51, "rough_electron_barrier_at_the_opposite_face_eV": 1.1, "k_mesh": [4, 4, 1], "largest_force_eV_per_angstrom": 0.046, "relaxation_settled": true, "thickest_mixed_layer_angstrom": 0.7, "contact_atoms": 57, "contact_atoms_over_3.6_angstrom_from_the_semiconductors": 32, "structure_from_the_learned_potential": {"lattice_angstrom": [[6.291, 0.0, 0.0], [0.0, 10.896, 0.0], [-2.797, -2.194, 36.024]], "species": ["Ti", "Ti", "Ti", "Si", "Si", "Si", "Ti", "Si", "Si", "Si", "Ti", "Ti", "Si", "Ti", "Ti", "N", "N", "N", "N", "N", "N", "N", "N", "Ti", "Ga", "Ga", "Ga", "Ga", "Ga", "Ga", "N", "N", "N", "N", "N", "N", "N", "N", "Al", "Al", "Al", "Al", "Al", "Al", "Al", "Al", "N", "N", "N", "N", "N", "N", "N", "N", "Ga", "Ga", "Ga", "Ga", "Ga", "Ga", "Ga", "Ga", "N", "N", "N", "N", "N", "N", "N", "N", "Al", "Al", "Al", "Al", "Al", "Al", "Al", "Al", "N", "N", "N", "N", "N", "N", "N", "N", "Ga", "Ga", "Ga", "Ga", "Ga", "Ga", "Ga", "Ga", "N", "N", "N", "N", "N", "N", "N", "N", "Al", "Al", "Al", "Al", "Al", "Al", "Al", "Al", "N", "N", "N", "N", "N", "N", "N", "N", "Ga", "Ga", "Ga", "Ga", "Ga", "Ga", "Ga", "Ga", "N", "N", "N", "N", "N", "N", "N", "N", "Al", "Al", "Al", "Al", "Al", "Al", "Al", "Al", "N", "N", "N", "N", "N", "N", "N", "Ga", "N", "Ga", "Ga", "Ga", "Ga", "Ga", "Ga", "Ga", "N", "N", "N", "Si", "N", "Si", "Ti", "Ti", "Ti", "Si", "Ti", "Ti", "Si", "Ti", "Si", "Si", "Si", "Ti", "Ti", "Si", "Ti", "Ti", "Ti", "Ti", "Si", "Si", "Si", "Si", "Si", "Si", "Ti", "Ti", "Ti", "Ti", "Ti", "Ti", "Si", "Si", "Si", "Si", "Si", "Si", "Ti", "Ti", "Ti"], "cartesian_positions_angstrom": [[2.833, 2.698, -14.324], [2.793, 9.931, -14.189], [2.746, 6.461, -14.209], [4.639, 0.864, -14.219], [4.607, 8.165, -13.948], [4.502, 4.606, -14.023], [5.927, 2.746, -13.131], [1.471, 4.576, -13.206], [1.437, 0.843, -13.156], [1.539, 8.177, -12.604], [6.021, 6.27, -12.773], [5.982, 10.034, -12.76], [1.929, 2.708, -11.961], [3.834, 0.984, -11.928], [4.733, 4.474, -10.034], [6.241, 5.518, -10.64], [4.714, 2.577, -10.726], [6.2, 10.808, -10.656], [4.721, 8.16, -10.51], [3.167, 5.41, -10.382], [3.133, 0.06, -10.361], [1.595, 8.187, -10.652], [1.57, 2.76, -10.258], [3.184, 7.268, -9.98], [1.53, 10.006, -9.928], [-0.032, 1.703, -9.886], [6.296, 7.308, -9.874], [1.504, 4.644, -9.834], [4.698, 9.935, -9.804], [3.15, 1.852, -9.607], [6.282, 1.794, -7.922], [1.55, 4.559, -7.893], [6.307, 7.269, -7.927], [1.558, 9.984, -7.942], [3.15, 7.278, -7.967], [4.715, 9.984, -7.876], [4.739, 4.51, -7.997], [3.155, 1.832, -7.757], [3.152, 5.446, -7.364], [1.575, 8.181, -7.321], [6.285, 5.461, -7.316], [1.54, 2.744, -7.285], [4.726, 8.17, -7.319], [3.133, 10.866, -7.284], [-0.001, 10.882, -7.298], [4.752, 2.727, -7.266], [0.0, -0.001, -5.427], [3.138, -0.008, -5.418], [1.561, 2.731, -5.422], [-0.009, 5.454, -5.444], [4.729, 2.735, -5.41], [3.151, 5.448, -5.475], [1.575, 8.17, -5.447], [4.718, 8.166, -5.444], [4.716, 9.983, -4.748], [1.569, 9.982, -4.742], [0.002, 1.813, -4.734], [4.715, 4.552, -4.744], [3.142, 1.818, -4.751], [1.574, 4.552, -4.757], [0.001, 7.267, -4.752], [3.146, 7.259, -4.759], [4.718, 9.988, -2.798], [1.573, 9.988, -2.798], [0.0, 1.816, -2.798], [4.718, 4.54, -2.798], [3.145, 1.816, -2.798], [1.573, 4.54, -2.798], [0.0, 7.264, -2.798], [3.145, 7.264, -2.798], [0.0, 0.0, -2.226], [3.145, 0.0, -2.226], [1.573, 2.724, -2.226], [0.0, 5.448, -2.226], [4.718, 2.724, -2.226], [3.145, 5.448, -2.226], [1.573, 8.172, -2.226], [4.718, 8.172, -2.226], [0.0, 0.0, -0.334], [3.145, 0.0, -0.334], [1.573, 2.724, -0.334], [0.0, 5.448, -0.334], [4.718, 2.724, -0.334], [3.145, 5.448, -0.334], [1.573, 8.172, -0.334], [4.718, 8.172, -0.334], [4.718, 9.988, 0.334], [1.573, 9.988, 0.334], [0.0, 1.816, 0.334], [4.718, 4.54, 0.334], [3.145, 1.816, 0.334], [1.573, 4.54, 0.334], [0.0, 7.264, 0.334], [3.145, 7.264, 0.334], [4.718, 9.988, 2.3], [1.573, 9.988, 2.3], [0.0, 1.816, 2.3], [4.718, 4.54, 2.3], [3.145, 1.816, 2.3], [1.573, 4.54, 2.3], [0.0, 7.264, 2.3], [3.145, 7.264, 2.3], [0.0, 0.0, 2.872], [3.145, 0.0, 2.872], [1.573, 2.724, 2.872], [0.0, 5.448, 2.872], [4.718, 2.724, 2.872], [3.145, 5.448, 2.872], [1.573, 8.172, 2.872], [4.718, 8.172, 2.872], [0.006, 0.0, 4.789], [3.14, -0.0, 4.778], [1.566, 2.718, 4.78], [-0.003, 5.451, 4.766], [4.714, 2.712, 4.783], [3.149, 5.451, 4.766], [1.575, 8.18, 4.767], [4.717, 8.182, 4.776], [4.714, 9.999, 5.427], [1.578, 9.982, 5.443], [-0.003, 1.812, 5.434], [4.719, 4.536, 5.405], [3.136, 1.809, 5.428], [1.574, 4.544, 5.396], [0.005, 7.272, 5.407], [3.142, 7.27, 5.412], [1.581, 4.547, 7.356], [4.722, 4.522, 7.38], [0.011, 7.272, 7.374], [3.121, 1.811, 7.42], [3.146, 7.27, 7.385], [4.715, 10.018, 7.412], [1.586, 9.973, 7.445], [6.284, 1.809, 7.465], [4.726, 8.183, 7.905], [3.153, 5.451, 7.904], [0.008, 5.454, 7.895], [4.683, 2.718, 7.939], [1.572, 2.764, 7.939], [0.015, 10.865, 7.969], [1.576, 8.149, 7.99], [3.14, 0.006, 8.011], [4.742, 8.212, 9.767], [0.006, 5.439, 9.771], [3.178, 5.426, 9.789], [1.53, 2.821, 9.872], [4.655, 2.679, 9.904], [0.048, 10.867, 9.932], [1.574, 8.108, 9.942], [6.284, 1.815, 10.245], [3.13, 0.032, 9.967], [3.245, 7.218, 10.489], [4.76, 4.522, 10.406], [4.728, 9.967, 10.527], [6.233, 7.222, 10.554], [1.565, 4.68, 10.537], [3.027, 1.874, 10.602], [1.598, 9.908, 10.636], [4.758, 4.667, 12.372], [1.74, 5.253, 12.426], [1.963, 9.712, 12.541], [4.957, 6.438, 12.552], [2.515, 2.162, 12.546], [5.106, 9.639, 12.954], [3.029, 4.005, 13.062], [3.029, 8.151, 13.116], [3.052, 0.367, 13.13], [5.519, 4.077, 14.02], [1.061, 5.907, 14.108], [1.088, 2.267, 14.25], [5.474, 0.626, 14.265], [0.975, 9.68, 14.346], [5.531, 7.786, 14.388], [2.334, 7.769, 15.459], [2.356, 4.152, 15.47], [4.165, 5.964, 15.489], [4.186, 2.398, 15.495], [2.403, 0.539, 15.514], [4.138, 9.594, 15.517], [6.302, 4.165, 16.745], [6.311, 7.77, 16.804], [6.316, 0.529, 16.767], [1.785, 5.964, 16.876], [1.799, 9.598, 16.894], [1.793, 2.349, 16.877], [4.941, 5.967, 17.951], [4.947, 9.591, 17.94], [4.952, 2.357, 17.924], [3.163, 4.168, 18.035], [3.169, 7.763, 18.035], [3.185, 0.533, 18.022], [0.997, 5.959, 19.358], [1.002, 9.566, 19.305], [0.995, 2.389, 19.307], [5.509, 4.164, 19.364], [5.512, 7.772, 19.389], [5.533, 0.531, 19.319], [2.361, 4.18, 20.55], [2.391, 7.725, 20.508], [2.348, 0.557, 20.433], [4.172, 5.948, 20.602], [4.124, 9.613, 20.465], [4.106, 2.344, 20.456]]}, "structure_relaxed_in_r2scan": {"lattice_angstrom": [[6.291, 0.0, 0.0], [0.0, 10.896, 0.0], [-2.738, -2.202, 36.126]], "species": ["Ti", "Ti", "Ti", "Si", "Si", "Si", "Ti", "Si", "Si", "Si", "Ti", "Ti", "Si", "Ti", "Ti", "N", "N", "N", "N", "N", "N", "N", "N", "Ti", "Ga", "Ga", "Ga", "Ga", "Ga", "Ga", "N", "N", "N", "N", "N", "N", "N", "N", "Al", "Al", "Al", "Al", "Al", "Al", "Al", "Al", "N", "N", "N", "N", "N", "N", "N", "N", "Ga", "Ga", "Ga", "Ga", "Ga", "Ga", "Ga", "Ga", "N", "N", "N", "N", "N", "N", "N", "N", "Al", "Al", "Al", "Al", "Al", "Al", "Al", "Al", "N", "N", "N", "N", "N", "N", "N", "N", "Ga", "Ga", "Ga", "Ga", "Ga", "Ga", "Ga", "Ga", "N", "N", "N", "N", "N", "N", "N", "N", "Al", "Al", "Al", "Al", "Al", "Al", "Al", "Al", "N", "N", "N", "N", "N", "N", "N", "N", "Ga", "Ga", "Ga", "Ga", "Ga", "Ga", "Ga", "Ga", "N", "N", "N", "N", "N", "N", "N", "N", "Al", "Al", "Al", "Al", "Al", "Al", "Al", "Al", "N", "N", "N", "N", "N", "N", "N", "Ga", "N", "Ga", "Ga", "Ga", "Ga", "Ga", "Ga", "Ga", "N", "N", "N", "Si", "N", "Si", "Ti", "Ti", "Ti", "Si", "Ti", "Ti", "Si", "Ti", "Si", "Si", "Si", "Ti", "Ti", "Si", "Ti", "Ti", "Ti", "Ti", "Si", "Si", "Si", "Si", "Si", "Si", "Ti", "Ti", "Ti", "Ti", "Ti", "Ti", "Si", "Si", "Si", "Si", "Si", "Si", "Ti", "Ti", "Ti"], "cartesian_positions_angstrom": [[2.799, 2.75, -14.418], [2.744, 9.909, -14.225], [2.7, 6.485, -14.283], [4.563, 0.895, -14.28], [4.626, 8.167, -13.986], [4.498, 4.622, -14.072], [5.95, 2.723, -13.247], [1.496, 4.574, -13.222], [1.45, 0.875, -13.231], [1.429, 8.182, -12.64], [6.022, 6.226, -12.775], [5.946, 10.143, -12.881], [1.903, 2.699, -12.001], [3.839, 1.012, -11.954], [4.732, 4.475, -10.021], [6.225, 5.534, -10.616], [4.702, 2.604, -10.644], [6.215, 10.818, -10.611], [4.709, 8.159, -10.404], [3.173, 5.395, -10.338], [3.148, 0.063, -10.352], [1.607, 8.187, -10.617], [1.563, 2.766, -10.268], [3.177, 7.265, -9.972], [1.541, 10.015, -9.955], [-0.032, 1.708, -9.892], [6.307, 7.319, -9.874], [1.488, 4.637, -9.853], [4.703, 9.959, -9.814], [3.14, 1.862, -9.628], [6.285, 1.793, -7.898], [1.549, 4.557, -7.884], [6.311, 7.268, -7.901], [1.562, 9.985, -7.921], [3.146, 7.273, -7.94], [4.718, 9.989, -7.847], [4.742, 4.512, -7.97], [3.154, 1.832, -7.756], [3.151, 5.444, -7.378], [1.578, 8.183, -7.329], [6.288, 5.462, -7.321], [1.542, 2.741, -7.298], [4.724, 8.172, -7.337], [3.135, 10.87, -7.299], [0.004, 10.881, -7.307], [4.75, 2.724, -7.278], [0.004, -0.001, -5.412], [3.14, -0.005, -5.408], [1.564, 2.732, -5.411], [-0.008, 5.452, -5.429], [4.729, 2.733, -5.401], [3.151, 5.445, -5.46], [1.579, 8.17, -5.43], [4.72, 8.165, -5.434], [4.718, 9.983, -4.763], [1.572, 9.983, -4.753], [0.003, 1.812, -4.746], [4.715, 4.55, -4.755], [3.143, 1.817, -4.763], [1.574, 4.551, -4.767], [0.002, 7.268, -4.764], [3.15, 7.258, -4.77], [4.718, 9.988, -2.798], [1.573, 9.988, -2.798], [0.0, 1.816, -2.798], [4.718, 4.54, -2.798], [3.145, 1.816, -2.798], [1.573, 4.54, -2.798], [0.0, 7.264, -2.798], [3.145, 7.264, -2.798], [0.0, 0.0, -2.226], [3.145, 0.0, -2.226], [1.573, 2.724, -2.226], [0.0, 5.448, -2.226], [4.718, 2.724, -2.226], [3.145, 5.448, -2.226], [1.573, 8.172, -2.226], [4.718, 8.172, -2.226], [0.0, 0.0, -0.334], [3.145, 0.0, -0.334], [1.573, 2.724, -0.334], [0.0, 5.448, -0.334], [4.718, 2.724, -0.334], [3.145, 5.448, -0.334], [1.573, 8.172, -0.334], [4.718, 8.172, -0.334], [4.718, 9.988, 0.334], [1.573, 9.988, 0.334], [0.0, 1.816, 0.334], [4.718, 4.54, 0.334], [3.145, 1.816, 0.334], [1.573, 4.54, 0.334], [0.0, 7.264, 0.334], [3.145, 7.264, 0.334], [4.718, 9.988, 2.3], [1.573, 9.988, 2.3], [0.0, 1.816, 2.3], [4.718, 4.54, 2.3], [3.145, 1.816, 2.3], [1.573, 4.54, 2.3], [0.0, 7.264, 2.3], [3.145, 7.264, 2.3], [0.0, 0.0, 2.872], [3.145, 0.0, 2.872], [1.573, 2.724, 2.872], [0.0, 5.448, 2.872], [4.718, 2.724, 2.872], [3.145, 5.448, 2.872], [1.573, 8.172, 2.872], [4.718, 8.172, 2.872], [0.004, -0.002, 4.777], [3.14, -0.001, 4.77], [1.565, 2.719, 4.771], [-0.005, 5.45, 4.757], [4.713, 2.714, 4.771], [3.148, 5.452, 4.756], [1.571, 8.178, 4.758], [4.714, 8.181, 4.765], [4.714, 9.996, 5.438], [1.577, 9.981, 5.452], [-0.006, 1.81, 5.441], [4.716, 4.537, 5.416], [3.136, 1.808, 5.435], [1.573, 4.546, 5.406], [-0.0, 7.271, 5.42], [3.138, 7.27, 5.424], [1.577, 4.552, 7.349], [4.715, 4.524, 7.371], [-0.004, 7.268, 7.366], [3.119, 1.81, 7.407], [3.135, 7.267, 7.374], [4.714, 10.009, 7.402], [1.583, 9.972, 7.428], [6.278, 1.807, 7.435], [4.711, 8.176, 7.942], [3.148, 5.457, 7.941], [0.001, 5.453, 7.922], [4.681, 2.721, 7.958], [1.564, 2.764, 7.944], [0.012, 10.862, 7.987], [1.564, 8.145, 8.016], [3.142, 0.0, 8.029], [4.709, 8.206, 9.785], [0.001, 5.43, 9.781], [3.18, 5.431, 9.808], [1.524, 2.818, 9.844], [4.655, 2.682, 9.899], [0.056, 10.872, 9.924], [1.543, 8.108, 9.924], [6.285, 1.816, 10.271], [3.142, 0.026, 9.952], [3.206, 7.218, 10.605], [4.753, 4.523, 10.45], [4.737, 9.955, 10.573], [6.216, 7.221, 10.588], [1.568, 4.666, 10.557], [3.019, 1.864, 10.598], [1.61, 9.9, 10.654], [4.789, 4.677, 12.411], [1.734, 5.138, 12.43], [2.003, 9.751, 12.542], [4.98, 6.464, 12.579], [2.502, 2.128, 12.491], [5.168, 9.657, 12.973], [3.079, 3.93, 13.095], [3.081, 8.227, 13.138], [3.072, 0.39, 13.165], [5.519, 4.106, 14.092], [1.134, 5.899, 14.059], [1.102, 2.283, 14.27], [5.528, 0.62, 14.293], [1.009, 9.671, 14.379], [5.586, 7.806, 14.408], [2.352, 7.778, 15.486], [2.395, 4.166, 15.48], [4.216, 5.992, 15.507], [4.228, 2.391, 15.519], [2.409, 0.549, 15.542], [4.178, 9.602, 15.535], [6.31, 4.18, 16.748], [6.321, 7.786, 16.834], [6.332, 0.538, 16.791], [1.801, 5.973, 16.905], [1.824, 9.605, 16.929], [1.809, 2.363, 16.916], [4.97, 5.975, 17.973], [4.966, 9.6, 17.964], [4.98, 2.369, 17.946], [3.172, 4.177, 18.066], [3.178, 7.767, 18.077], [3.194, 0.548, 18.049], [1.033, 5.959, 19.397], [1.032, 9.576, 19.328], [1.033, 2.395, 19.345], [5.528, 4.17, 19.392], [5.535, 7.773, 19.427], [5.55, 0.539, 19.344], [2.395, 4.179, 20.574], [2.406, 7.743, 20.538], [2.385, 0.554, 20.44], [4.204, 5.959, 20.617], [4.162, 9.615, 20.505], [4.157, 2.353, 20.525]]}}], "notes_on_the_results": {"notes": ["in cell 1 the two interfaces together hold much more N than the semiconductor's formula gives, as the search could add and remove atoms; a real contact with less N to draw on could have another barrier", "the search could add or remove atoms at the chemical potentials given, as if from a reservoir, and the interface energy includes what that gained; had the two crystals been their only source, with pure elements left over or the alloy's proportions shifted, the same cells would give 2.25 J/m², or less if those elements reacted in turn"]}, "run_times": ["structure search with the learned potential PET-MAD (203 atoms): 1,036 s on 16 vCPUs (AMD EPYC).", "r²SCAN relaxation in our DFT code (203 atoms): 201 s on 16 vCPUs (AMD EPYC).", "r²SCAN single point in our DFT code (203 atoms): 1,209 s on 16 vCPUs (AMD EPYC)."]}